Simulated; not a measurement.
{"property": "binding energies and charge levels of a defect pair", "host": "rutile GeO₂", "formula": "GeO2", "space_group": "P4_2/mnm", "defect": "F on a site of O next to F on a site of O", "symbol": "F_O–F_O", "method": "The defects' values and the gaps are calculated by DFT, and not measured. The main ones are the hybrid HSE06's, with PBE0's and r²SCAN's beside them where those were obtained. The program is the DFT code, a plane-wave PAW code, at 420 eV, with one mean-value k-point in each supercell. In every functional the cell is held at r²SCAN's lattice, and the host's sites and the distances between them are r²SCAN's. At each charge r²SCAN relaxed many starts in the small cell (sites, bonds made or broken, spins and random moves), and the best of those in the main cell. HSE06 then relaxed the best few at the charges that might be stable, with further starts where a carrier might settle on one atom. PBE0, whose gap is wider, relaxed HSE06's lowest states again. Charged cells have Kumagai and Oba's correction (Phys. Rev. B 89, 195205), by our own code, with the static permittivity. Band edges are the perfect crystal's in the same functional, a hybrid's from a coarse mesh plus r²SCAN's change to a fine one, and they aren't shifted to the measured gap. As a check of the size, r²SCAN's lowest structures were relaxed again in the large cell. There is no spin–orbit coupling, dispersion term or vibrational energy. Each run's spin is collinear and fixed. Open shells with no net spin were tried only on dangling bonds in a covalent crystal, or where some moments had turned over by themselves. Holes on separate anions were mostly tried only with parallel spins, so their net spin is undecided.", "known_error": "Against 60 measured levels of pairs, most of them in Si and none a deep one in an oxide, this method's HSE06 missed by 0.09 eV on average and by at most 0.42, so close levels or spins may be in the wrong order, and 14 of the 60 came out metastable or at or beyond a band's edge. Against 18 measured binding energies HSE06 missed by 0.21 eV on average and by at most 0.74, nearly always binding too strongly. Other functionals' values weren't checked against measurements. Levels in wide-gap oxides and nitrides are probably less sure, since they move with the share of exact exchange. The large cell moved about 95% of r²SCAN's levels and bindings by 0.09 eV or less, though it tends to move a layered host's further. Searching 61 defects again, with three times the random moves, found a lower state in HSE06 for 5 of them, by 0.2 to 0.5 eV, and at 7 of 183 stable charges.", "definitions": "The two parts are nearest neighbours of their kinds of site, and an interstitial lies beside its partner or on an atom beside it. A binding energy is the separate parts' energy less the pair's, so it's positive where they attract. At a fixed charge the parts share it in the cheapest way that their counted states allow, which may leave a hole (h⁺) or an electron (e⁻) to the crystal. At a given Fermi level each has its own stable charge, and electrons come and go at that level. A neutral defect is the lowest of its neutral state and its charged ones with their carriers given to the crystal, at the band's edge or self-trapped. Each charge has the lowest sites, shape and spin that were found for it, so a level may join states on unlike sites. Levels are thermodynamic. Stable charges, structures and unlabelled values are HSE06's. A level at or just beyond an edge is of a localised state, and may lie inside the real gap, above all where HSE06's is too narrow. Another functional's values are for the same charges, from its own valence band, and may lie outside its own gap. They're left out where no such state was obtained in it, or its lowest isn't counted. A state isn't counted if a carrier has over 30% of its weight spread on the far half of the atoms, so shallow, hydrogen-like levels are missing, and such a donor or acceptor shows as charged across the gap. Nor is one in which the host breaks down at an extreme charge, by joining its anions with more holes than the parts bring or by further atoms leaving their sites, though most that have a milder charge's shape do count, as do most pairs with v_O at +2. Such states weren't searched in full. A state's energy is its cell's less the perfect cell's, with its electrons exchanged at the valence band's top and no reservoir for its atoms. Its nearest atoms are in Å from its middle. An atom's moment is the spin in its share of the cell, which can be a neighbour's dangling bond's. A small v is a vacancy.", "notes_with_values_in_HSE06_unless_they_name_another_method": [], "band_gap_eV": {"HSE06": 3.74, "PBE0": 4.47, "r2SCAN": 2.52}, "binding_energies": {"at_fixed_charge": [{"reaction": "F_O(+1) + F_O(+1) → F_O–F_O(+2)", "binding_eV": {"HSE06": -0.25, "PBE0": -0.25, "r2SCAN": -0.25, "r2SCAN_in_the_large_cell": -0.24}}], "by_fermi_level_in_HSE06": [{"fermi_level": "the valence band's top", "reaction": "F_O(+1) + F_O(+1) → F_O–F_O(+2)", "binding_eV": {"HSE06": -0.25}}, {"fermi_level": "mid-gap", "reaction": "F_O(+1) + F_O(+1) → F_O–F_O(+2)", "binding_eV": {"HSE06": -0.25}}, {"fermi_level": "the conduction band's bottom", "reaction": "F_O(+1) + F_O(+1) → F_O–F_O(+2)", "binding_eV": {"HSE06": -0.25}}], "between_neutral_defects_in_HSE06": {"binding_eV": {"HSE06": -0.25}, "with_their_carriers_in_the_crystal": ["F_O–F_O(+2)", "F_O(+1)"]}, "further_apart_in_r2SCAN": {"charge": 2, "about": "Some pairings beyond nearest neighbours, on the nearest pair's kinds of site, each relaxed once at its spin, with no search. A negative energy means that it's bound more strongly.", "pairings": [{"sites_apart_Å": 3.76, "energy_above_the_nearest_pair_eV": {"r2SCAN": 0.31}}, {"sites_apart_Å": 3.82, "energy_above_the_nearest_pair_eV": {"r2SCAN": 0.5}}, {"sites_apart_Å": 4.3, "energy_above_the_nearest_pair_eV": {"r2SCAN": -0.01}}, {"sites_apart_Å": 4.41, "energy_above_the_nearest_pair_eV": {"r2SCAN": -0.02}}]}}, "stable_charges_in_HSE06": [2], "charge_transition_levels": [], "parts_alone": {"F_O": {"stable_charges_in_HSE06": [1], "charge_transition_levels": []}}, "states": [{"method": "HSE06", "charge": 2, "stable_for_fermi_levels_eV": [0.0, 3.74], "net_spin_μB": 0, "structure": "One F lies on a 3-fold site of O, with 3 Ge at 2.01 to 2.08 Å and 1 O at 2.40 Å. One F lies on a 3-fold site of O, with 3 Ge at 2.01 to 2.08 Å and 1 O at 2.40 Å. Those two atoms are 3.18 Å apart.", "energy_eV": {"HSE06": -486.451}, "of_which_Kumagai_Oba_correction_eV": 0.521, "nearest_atoms": ["F 0.86 1.33 0.00", "F -0.86 -1.33 0.00", "Ge -0.07 2.29 1.51", "Ge 0.07 -2.29 1.51", "Ge -0.07 2.29 -1.51", "Ge 0.07 -2.29 -1.51", "Ge 2.33 -0.14 0.00", "Ge -2.33 0.14 0.00", "O 0.84 -3.03 0.00", "O -0.84 3.03 0.00"], "next_state_found": {"method": "HSE06", "higher_by_eV": {"HSE06": 0.06}, "net_spin_μB": 0, "structure": "One F lies on a 3-fold site of O, with 3 Ge at 2.00 to 2.11 Å and 3 O at 2.41 to 2.60 Å. One F lies on a 3-fold site of O, with 3 Ge at 2.00 to 2.11 Å and 3 O at 2.41 to 2.60 Å. Those two atoms are 2.84 Å apart."}}], "search": {"charges_tried": [0, 1, 2], "r2SCAN_relaxations_in_the_small_cell": 168, "r2SCAN_relaxations_in_the_main_cell": 15, "HSE06_relaxations": 3}, "host_crystal": {"lattice": "relaxed in r²SCAN", "primitive_cell_Å": ["0.0000 0.0000 2.8698", "4.4105 0.0000 0.0000", "0.0000 4.4105 0.0000"], "atoms_Å": ["Ge 0.0000 0.0000 0.0000", "Ge 2.2052 2.2052 1.4349", "O 1.3496 1.3496 0.0000", "O 3.0609 3.0609 0.0000", "O 0.8556 3.5549 1.4349", "O 3.5549 0.8556 1.4349"], "static_permittivity_in_r2SCAN_xx_yy_zz": [14.1, 14.1, 10.4], "supercells": {"small": {"atoms": 84, "nearest_image_Å": 9.7}, "main": {"atoms": 144, "nearest_image_Å": 12.3, "matrix": [[3, 0, 2], [-3, 2, 0], [-3, 0, 2]], "k_point": [0.23, -0.23, 0.25]}, "large": {"atoms": 360, "nearest_image_Å": 16.4}}}, "run_times": ["search of many r²SCAN relaxations, four at a time, in the small cell, 5 runs (84 atoms): 759 to 1,065 s each on 16 vCPUs (AMD EPYC).", "r²SCAN relaxation, in the main cell, 21 runs: 37 to 180 s each on 8 vCPUs (AMD EPYC, Intel Xeon).", "HSE06 band edges, in the primitive cell (6 atoms): 9 s on 32 vCPUs (AMD EPYC).", "r²SCAN band edges, in the primitive cell, 2 runs (6 atoms): 5 to 11 s each on 32 vCPUs (AMD EPYC).", "HSE06 relaxation, in the main cell, 4 runs: 5 to 6 s each on one H100.", "r²SCAN relaxation, in the large cell, 2 runs: 5 to 6 s each on one H100.", "PBE0 relaxation, in the main cell, 2 runs: 5 to 6 s each on one H100.", "PBE0 band edges, in the primitive cell (6 atoms): 12 s on 32 vCPUs (AMD EPYC)."]}